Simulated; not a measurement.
{"formula": "Mg2Rh3Sn", "space_group": "P-3m1", "property": "Mössbauer parameters", "of": {"nucleus": "119Sn"}, "method": {"name": "r²SCAN", "program": "dft", "known_error": "In our tests its isomer shifts missed 27 measured ones by 0.12 mm/s on average, and its splittings were typically a quarter off, and too large for tin(II)."}, "notes": ["The parameters are for atoms at rest. Velocities are for the γ ray of 23.87 keV. The splitting has the sign of eQVzz, for the excited level's tabulated quadrupole moment Q of −132 mb (Stone, IAEA, INDC(NDS)-0833, 2021).", "The isomer shift is against CaSnO₃ or SnO₂, from the density at the nucleus by a straight line that is fitted to the measured shifts of 27 sites. How well it ranks similar crystals hasn't been tested.", "Spin–orbit coupling is left out, which can move the gradients at and beside Sn. In our tests it moved some heavy elements' by next to nothing, and Bi's in Bi₂Se₃ by over half."], "values": {"sites": {"Sn": {"isomer_shift_mm_per_s": 1.26, "quadrupole_splitting_mm_per_s": 0.07, "Vzz_1e21_V_per_m2": -0.9, "asymmetry": 0, "Vzz_axis": "along c (towards a neighbouring Rh)"}}}, "structure": {"cell": {"a": 4.425, "c": 5.389}, "sites": [["Mg", "2d", "1/3", "2/3", 0.1554], ["Rh", "1a", 0, 0, 0], ["Rh", "2d", "1/3", "2/3", 0.6608], ["Sn", "1b", 0, 0, 0.5]], "relaxed_in": "r²SCAN", "starting_structure": "a calculated one from the Open Quantum Materials Database"}, "ground_state": {"method": "r²SCAN", "program": "dft", "energy_above_hull_meV_per_atom": 0, "magnetic_order": "none"}, "notes_on_the_results": {"notes": ["By Löwdin's projections, Sn's valence shell holds 1.35 s and 3.01 p electrons, of which the p orbital along the axis of Vzz holds 1.01 electrons, and the two across it 1.00 each on average. These counts move charge from anions to cations, so they compare only between sites with like neighbours, and to about 0.03 electron. In our tests an imbalance of under 0.2 electron followed the gradient poorly. In a few test crystals an s electron was worth about +3.6 mm/s of shift, and a p electron −0.4."]}, "run_times": {"this_property": ["r²SCAN single point with electric field gradients (6 atoms, 4,500 k-points): 7 s on 16 vCPUs (AMD EPYC).", "r²SCAN single point with electric field gradients (6 atoms, 2,304 k-points): 19 s on 4 vCPUs (AMD EPYC).", "r²SCAN single point (6 atoms, 972 k-points): 13 s on 4 vCPUs (AMD EPYC).", "Together these used 4.0 vCPU-minutes."]}}